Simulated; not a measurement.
{"film": "amorphous Ga₂O₃", "gas": "Kr", "method": "Plane-wave PAW DFT in VASP 6.6.1, at Γ, in fixed periodic cells with one neutral molecule or atom of the gas. The learned potential PET-MAD-S 1.6, with D3, proposed the sites and paths, and chose the optimiser's steps. Any structure here was then relaxed on r²SCAN+rVV10's own forces, with a cutoff of 400 eV and VASP's standard PAW datasets for most non-metals. Those settings also gave the vibrations, and leave multiple bonds such as N₂'s about 1% too long. Energies are single points at those structures, with more accurate datasets and a cutoff of 600 eV, in r²SCAN+rVV10, rev-vdW-DF2, PBE0-D3(BJ) and r²SCAN. The last lacks long-range dispersion, and any of them may prefer another site or path than the first's. Spin is assumed to be absent. Energies have no zero-point or thermal term, unless they say so.", "cells": "The film is modelled by 6 periodic cells, with no surface, which were chosen from 8 for a low energy and a wide gap. First the learned potential PET-MAD-S 1.6 quenched them from the melt at a median of about 50 K/ps, with springs to keep hot anions from pairing. r²SCAN, in an earlier build of our DFT code, then aged each by keeping whichever of over 100 local disturbances lowered it, and r²SCAN+rVV10 relaxed it to zero stress. This case tried 5 of them, with their atoms relaxed again in VASP.", "check_against_measurements": "This case has no verdict of its own. r²SCAN+rVV10's medians, with zero-point energy, were compared with measurements by marks that were set beforehand. For He, Ne, H₂, O₂, Ar and N₂ in plain, melt-quenched amorphous SiO₂ they're 0.07 eV from silica glass's heats of solution on average, and five bind too strongly. That passes the mark of 0.1 eV, but is 64% of their mean size, so it shows little more than that they're small. SiO₂ of ordinary density that was built by bond switching does the same.", "known_errors": "These are in r²SCAN+rVV10, with percentages of the values' mean size. A case's cells scatter by 0.12 eV (33%) on average, as a standard deviation, so a median of five is itself rough. In cells of 22 films, nearly all of light elements, eight k-points, relaxing at the final settings, or single points in a second code (our DFT code) each moved the value by at most 0.006 eV (under 2%) on average, as did eight copies of the cell with one molecule, in the learned potential. A harder search from another seed found a site more than 0.05 eV lower in 1 of 30 cells, by 0.38 eV (57% of that one).", "film_alone": {"atoms_in_a_cell": {"Ga": 42, "O": 63}, "density_g_per_cm3": 5.38, "median_gap_at_Γ_eV": {"r²SCAN+rVV10": 2.44, "rev-vdW-DF2": 1.9, "PBE0-D3(BJ)": 4.38, "r²SCAN": 2.48}}, "definitions": "A cell's energy of solution is that of moving one molecule or atom from the vacuum to the lowest site found in that cell, and is negative where it binds. The gas has to stay whole, with no new covalent bond, though it may bind to a metal's ion, and H₂O, NH₃, HF and H₂ to any cation. The potential relaxed it from dozens of starts in each cell, and r²SCAN+rVV10 from the lowest few of those. A real film also has rare sites that cells so small lack, which could hold the first of a gas more tightly. The gas's vibrations are harmonic, with the film held. One whose force constant is negative or under 0.05 eV/Å² is listed as soft, and is raised to that wherever it's used. The film's strain energy is that of its atoms as they stand, with the gas taken away, minus the relaxed film's. Two of the film's atoms count as bonded up to 0.33 Å beyond their covalent radii's sum, but not a metal to a metal, Si or Ge, nor two cations that only share an edge. A bond is listed as broken or made only if their distance also changes by more than 0.5 Å.", "cells_with_a_value": 5, "median_energy_of_solution_eV": {"r²SCAN+rVV10": 1.2, "rev-vdW-DF2": 1.41, "PBE0-D3(BJ)": 1.36, "r²SCAN": 1.61}, "methods_with_dispersion_agree": {"on_the_sign": true, "spread_eV": 0.21, "as_a_percent_of_r²SCAN+rVV10's": 17}, "r²SCAN+rVV10's_median_with_the_gas's_zero-point_energy_eV": 1.23, "by_cell": {"cell 1": {"energy_above_the_free_gas_eV": {"r²SCAN+rVV10": 0.47, "rev-vdW-DF2": 0.67, "PBE0-D3(BJ)": 0.52, "r²SCAN": 0.87}, "r²SCAN+rVV10": {"zero-point_energy_above_the_free_gas's_eV": 0.02, "gas's_wavenumbers_per_cm": [80, 120, 130], "nearest_contacts_Å": "Kr···O 2.89, Kr···O 2.95, Kr···O 2.97, Kr···O 2.99, Kr···O 3.03, Kr···O 3.10", "gas's_Bader_charge": 0.0, "from_its_centre_to_the_untouched_film's_nearest_atom_Å": 2.58, "film's_largest_move_Å": "O 0.32", "film's_strain_energy_eV": 0.2, "film's_bonds_changed": "none", "film's_atoms_within_4_Å_of_that_centre": "O -2.53 -0.65 -1.24; O 1.72 -2.37 0.34; O 0.87 -1.61 -2.33; O 1.02 2.35 1.54; O 1.29 2.25 -1.57; O 2.09 -0.22 2.28; Ga -3.07 0.58 -0.05; O -2.41 1.24 1.64; Ga -0.65 2.03 2.43; Ga 2.38 -1.78 -1.28; O -0.72 0.27 3.19; Ga 0.72 -0.77 3.36; Ga 1.09 3.38 -0.05; Ga -2.82 -2.21 -0.39; O -2.97 -1.66 1.44; O 3.46 -0.32 -1.34; Ga 2.92 1.38 -2.00; Ga 0.39 2.07 -3.20; Ga -0.26 -3.13 -2.24; O -1.50 -3.44 -0.91; Ga 2.67 1.67 2.32; Ga 2.74 -2.04 1.95"}}, "cell 2": {"energy_above_the_free_gas_eV": {"r²SCAN+rVV10": 1.2, "rev-vdW-DF2": 1.41, "PBE0-D3(BJ)": 1.25, "r²SCAN": 1.61}, "r²SCAN+rVV10": {"zero-point_energy_above_the_free_gas's_eV": 0.03, "gas's_wavenumbers_per_cm": [130, 130, 150], "nearest_contacts_Å": "Kr···O 2.68, Kr···O 2.85, Kr···O 2.89, Kr···Ga 2.91, Kr···O 2.94, Kr···O 3.00", "gas's_Bader_charge": 0.01, "from_its_centre_to_the_untouched_film's_nearest_atom_Å": 2.38, "film's_largest_move_Å": "O 0.52", "film's_strain_energy_eV": 0.46, "film's_bonds_changed": "none", "film's_atoms_within_4_Å_of_that_centre": "O 2.57 0.60 0.47; O -1.49 1.59 1.83; O -0.24 0.48 -2.84; Ga -1.50 -2.49 0.17; O 0.33 -2.92 0.17; O -1.93 -1.56 1.70; O 0.05 3.01 -0.76; Ga -1.97 -0.34 -2.38; Ga -0.69 2.18 -2.17; O 0.89 -1.69 2.53; O -2.44 -1.67 -1.15; O 2.17 -1.46 -1.90; Ga -0.88 3.03 0.81; Ga -2.70 0.13 1.99; O -2.42 1.47 -1.93; Ga 0.92 -0.82 -3.29; Ga 1.07 -3.00 -1.50; O 0.99 2.73 2.03; O -0.13 -2.29 -2.76; O -3.58 0.38 0.35; Ga 3.38 0.05 -1.33; Ga 2.61 2.27 1.23; Ga -0.31 1.51 3.33; Ga 3.38 -0.77 1.38; Ga -0.90 -1.89 3.28; Ga 1.43 -3.31 1.73"}}, "cell 3": {"energy_above_the_free_gas_eV": {"r²SCAN+rVV10": 1.58, "rev-vdW-DF2": 1.92, "PBE0-D3(BJ)": 1.65, "r²SCAN": 1.98}, "r²SCAN+rVV10": {"zero-point_energy_above_the_free_gas's_eV": 0.02, "gas's_wavenumbers_per_cm": [70, 140, 170], "nearest_contacts_Å": "Kr···O 2.74, Kr···O 2.76, Kr···O 2.80, Kr···O 2.86, Kr···Ga 2.87, Kr···Ga 2.88", "gas's_Bader_charge": 0.02, "from_its_centre_to_the_untouched_film's_nearest_atom_Å": 0.7, "film's_largest_move_Å": "O 2.04", "film's_strain_energy_eV": 0.73, "film's_bonds_changed": {"broken": {"Ga–O": 5}, "made": {"Ga–O": 7}}, "film's_atoms_within_4_Å_of_that_centre": "O 2.15 -0.32 -1.67; O 0.51 2.70 -0.30; O -2.06 -1.58 -1.05; O -1.72 -1.14 1.99; Ga -0.52 -2.57 -1.17; Ga 2.84 0.42 -0.15; O -1.29 2.10 1.76; Ga -1.42 0.57 2.63; O 2.40 1.30 1.39; O -0.03 -3.19 0.49; Ga -0.41 -2.44 2.13; Ga -1.32 3.04 0.22; O 0.72 1.68 -2.82; Ga -3.02 -1.52 0.61; O -3.42 0.24 0.21; O 1.23 -1.74 2.79; O 1.06 -2.69 -2.06; Ga 1.61 2.95 1.15; O 3.35 -1.28 0.25; O -2.00 2.62 -1.58; Ga -1.14 1.81 -2.99; Ga 2.74 -2.18 -1.34; Ga 1.98 0.41 -3.32; O -1.90 0.18 -3.48; Ga -2.97 -0.91 -2.49"}}, "cell 4": {"energy_above_the_free_gas_eV": {"r²SCAN+rVV10": 1.49, "rev-vdW-DF2": 1.72, "PBE0-D3(BJ)": 1.53, "r²SCAN": 1.9}, "r²SCAN+rVV10": {"zero-point_energy_above_the_free_gas's_eV": 0.03, "gas's_wavenumbers_per_cm": [100, 140, 170], "nearest_contacts_Å": "Kr···O 2.75, Kr···O 2.78, Kr···O 2.88, Kr···O 2.93, Kr···O 2.97, Kr···O 2.97", "gas's_Bader_charge": 0.01, "from_its_centre_to_the_untouched_film's_nearest_atom_Å": 2.22, "film's_largest_move_Å": "O 0.53", "film's_strain_energy_eV": 0.59, "film's_bonds_changed": "none", "film's_atoms_within_4_Å_of_that_centre": "O 1.58 -1.35 1.79; O -1.18 0.23 -2.50; O -1.58 -2.29 -0.75; O 2.06 0.95 -1.85; O -1.36 1.56 2.12; O 0.41 2.93 -0.32; Ga -0.06 -1.50 2.59; O -3.00 0.23 -0.02; Ga 2.10 2.24 -0.50; O -1.84 -1.24 2.20; Ga 0.57 0.74 -3.00; Ga -0.97 -1.67 -2.56; O 2.45 1.71 1.20; Ga -0.58 2.95 1.23; Ga 2.08 0.39 2.50; Ga -2.81 0.39 1.85; O 0.45 0.17 3.45; O 0.81 -1.20 -3.30; Ga -3.19 -1.78 0.08; O 3.31 -1.62 -0.40; Ga 2.35 -2.74 0.90; Ga -0.64 -3.70 0.09; O 1.18 -3.58 -0.37; Ga 3.41 -0.32 -1.72; O -2.17 2.99 -1.31; Ga -2.11 1.80 -2.80; O -0.48 -3.42 1.94"}}, "cell 5": {"energy_above_the_free_gas_eV": {"r²SCAN+rVV10": 1.05, "rev-vdW-DF2": 1.08, "PBE0-D3(BJ)": 1.36, "r²SCAN": 1.53}, "r²SCAN+rVV10": {"zero-point_energy_above_the_free_gas's_eV": 0.02, "gas's_wavenumbers_per_cm": [70, 90, 160], "nearest_contacts_Å": "Kr···O 2.78, Kr···O 2.86, Kr···O 2.87, Kr···Ga 3.02, Kr···O 3.09, Kr···Ga 3.10", "gas's_Bader_charge": 0.02, "from_its_centre_to_the_untouched_film's_nearest_atom_Å": 1.38, "film's_largest_move_Å": "O 1.95", "film's_strain_energy_eV": 0.78, "part_of_that_which_stays_once_the_film_is_relaxed_without_the_gas_eV": 0.28, "film's_bonds_changed": {"broken": {"Ga–O": 8}, "made": {"Ga–O": 9}}, "film's_atoms_within_4_Å_of_that_centre": "O -2.50 1.21 -0.18; O 2.78 -0.01 -0.66; O 0.69 -2.64 -0.89; Ga 2.69 -0.96 0.98; O 2.08 2.20 0.63; Ga -2.90 -0.19 1.07; O 1.50 -2.04 1.84; O -0.82 0.99 -3.00; O 0.32 -0.03 3.26; O -1.88 1.39 2.32; O -2.92 -1.68 -0.15; Ga -1.85 2.70 0.83; O -0.81 3.32 -0.65; Ga -2.48 1.35 -2.06; Ga -0.08 1.81 2.99; O -2.19 -1.44 2.32; Ga 0.74 -3.41 0.74; Ga 3.01 1.80 -1.09; Ga 0.97 3.58 0.02; O -0.22 3.35 1.76; O -2.89 -0.40 -2.67; Ga -1.37 -0.65 -3.69"}}}, "run_times": ["r²SCAN+rVV10 relaxation and vibrations of the free gas, in VASP (1 atoms): 47 s on 16 vCPUs (AMD EPYC).", "single points in r²SCAN+rVV10, then rev-vdW-DF2, then r²SCAN, then PBE0-D3(BJ), in VASP, 16 runs (1 to 106 atoms): 177 to 5,456 s each on 16 vCPUs (AMD EPYC, Intel Xeon).", "r²SCAN+rVV10 relaxation of the film alone, in VASP, 14 runs (105 atoms): 362 to 3,041 s each on 16 vCPUs (AMD EPYC, Intel Xeon).", "the search for sites and paths with the learned potential PET-MAD-S 1.6, 5 runs (106 atoms): 6,487 to 11,968 s each on 16 vCPUs (AMD EPYC).", "r²SCAN+rVV10 relaxation of the gas at a site, in VASP, 10 runs (106 atoms): 332 to 761 s each on 16 vCPUs (AMD EPYC, Intel Xeon).", "r²SCAN+rVV10 search for the saddle at a top, in VASP, 38 runs (106 atoms): 620 to 7,987 s each on 16 vCPUs (AMD EPYC, Intel Xeon).", "r²SCAN+rVV10 relaxations from both sides of the highest top, in VASP, 5 runs (106 atoms): 2,260 to 4,127 s each on 16 vCPUs (AMD EPYC, Intel Xeon).", "single points in r²SCAN+rVV10, in VASP, 10 runs (105 atoms): 506 to 2,210 s each on 16 vCPUs (AMD EPYC, Intel Xeon).", "r²SCAN+rVV10 vibrations of the gas in the held film, in VASP, 10 runs (106 atoms): 724 to 1,232 s each on 16 vCPUs (AMD EPYC, Intel Xeon)."]}